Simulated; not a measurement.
{"formula": "Al0.933Sc0.067N", "space_group": "P6_3mc", "property": "random alloy", "of": {"alloy": "Al1-xScxN", "x": 0.067}, "method": {"name": "r²SCAN on a special quasirandom cell of 120 atoms, at 0 K and without the entropy of mixing; the gap is HSE06's without spin–orbit coupling, self-consistent on one k-point, plus what a dense mesh adds in the end members, and with degenerate band edges averaged", "program": "The DFT code, and icet 4.0 for the arrangement", "known_error": "In our tests on 14 alloys of tetrahedral semiconductors, the gap (with spin–orbit coupling, where that was calculated) was on average 0.2 eV narrower than the measured one (mostly at low temperature)."}, "notes": ["In our tests two codes' mixing energies differed by up to 1.3 meV per atom, which here would be 0.04 eV in the interaction parameter.", "The cell holds only 4 Sc atoms, so it is a rough stand-in for a random alloy.", "The distances are means over each shared site's 4 nearest atoms.", "The formation energy is relative to fcc Al, hcp Sc (ferromagnetic in r²SCAN, unlike the real metal; the moments lower it by about 40 meV per atom) and N₂ molecules.", "Our list of phases has no other structure of this formula, so none was compared."], "values": {"band_gap_eV": 5.49, "band_gap_with_spin_orbit_eV": 5.49, "gap_type": "direct", "valence_top_at": "Γ", "conduction_bottom_at": "Γ", "bowing_at_this_x_eV": null, "end_members_gaps_in_this_structure_eV": {"AlN": 5.6}, "mixing_energy_meV_per_atom": 31.2, "interaction_parameter_eV_per_shared_site": 1.003, "formation_energy_eV_per_atom": -1.628, "density_g_per_cm3": 3.29, "volume_Å3_per_atom": 10.64, "volume_above_vegards_law_percent": 0.3, "mean_nearest_neighbour_distances_Å": {"Al–N": 1.9, "Sc–N": 2.05}}, "structure": {"cell": {"a": 3.137, "c": 4.992}, "sites": [[{"Al": 0.933, "Sc": 0.067}, "2b", "1/3", "2/3", 0], ["N", "2b", "1/3", "2/3", 0.3834]], "relaxed_in": "r²SCAN", "starting_structure": "one between the relaxed AlN and ScN, both begun in the structure of AlN, which is a measured one from the Crystallography Open Database"}, "ground_state": {"method": "r²SCAN", "program": "dft", "energy_above_hull_meV_per_atom": 40}, "notes_on_the_results": {"notes": ["The bowing has no value, since the end members' structures differ too much. Taken as they stand, the gaps would give −0.49 eV.", "That figure is of the gap at Γ, which is 5.60 eV in AlN and 3.54 in ScN.", "In the form that it relaxes to, ScN has a gap of 1.48 eV.", "ScN relaxes far from this structure, into space group P6_3/mmc, and the mixing energy and Vegard's law are taken from that form.", "Among measured and predicted phases the hull is of AlN (P6_3mc) and ScN (Fm-3m), and lies 9 meV per atom below those end members.", "The structure is the supercell's average, in AlN's symmetry, and the atoms lie up to 0.22 Å from its sites. A learned potential took the relaxation's first steps, and DFT finished it."]}, "run_times": {"this_property": ["r²SCAN single point, 9 runs (4 atoms): from 4 s (320 k-points, spin-polarised) to 11 s (144 k-points, spin-polarised) on 4 vCPUs (Intel Xeon), summing to 63 s.", "r²SCAN relaxation, 6 runs (4 atoms): from 5 s (320 k-points, 5 steps) to 11 s (448 k-points, 4 steps) on 4 vCPUs (Intel Xeon), summing to 49 s.", "r²SCAN relaxation (120 atoms, 2×2×2 k-mesh, 4 steps): 26 s on 16 vCPUs (AMD EPYC).", "r²SCAN single point with band energies, 6 runs (4 atoms): from 3 s (30 k-points, bands at 2 k-points) to 10 s (567 k-points, bands at 202 k-points) on 4 vCPUs (Intel Xeon), summing to 37 s.", "r²SCAN single point with band energies (120 atoms, 1 k-point, bands at 1 k-point): 10 s on 16 vCPUs (AMD EPYC).", "The learned potential PET-MAD, first guess at the structure, which DFT may not use (4 atoms): 15 s on 4 vCPUs (AMD EPYC).", "The learned potential PET-MAD, relaxations of the shaken end members, with the choice of their supercell (120 atoms): 85 s on 4 vCPUs (AMD EPYC).", "HSE06 single point with band energies, 4 runs (4 atoms, bands at 2 k-points): from 4 s (144 k-points) to 8 s (384 k-points) on 16 vCPUs (Intel Xeon), summing to 24 s.", "icet and the learned potential PET-MAD, search for a special quasirandom structure, and its relaxation to start DFT from (120 atoms): 44 s on 4 vCPUs (Intel Xeon).", "r²SCAN+SOC single point with band energies, 2 runs (4 atoms, 30 k-points, bands at 2 k-points): 4 to 6 s each on 4 vCPUs (Intel Xeon).", "HSE06 single point with unfolded bands (120 atoms, 1 k-point, bands at 1 k-point): 3.9 min on 16 vCPUs (AMD EPYC).", "Together these used 99 vCPU-minutes.", "Its runs, timed or not, include those on its pure end members."]}}